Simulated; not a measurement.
{"formula": "Ir2CrAl", "space_group": "P4/mmm", "property": "optical response and colour of a metal", "method": {"name": "r²SCAN", "program": "dft", "known_error": "In our tests on 21 metals, its reflectance near 633 nm missed the measured one by 4 percentage points in the median, but by 19 to 28 in copper, TiN and AuAl₂, and in an earlier test by 38 in VN."}, "notes": ["The spectrum is that of independent particles, without local fields or spin–orbit coupling. The free electrons' damping isn't calculated, but taken as 0.1 eV. The transitions between bands are smeared by 0.1 eV, and their lifetimes, which would smooth peaks and dips, are left out.", "A reflectance is a flat surface's at normal incidence, and the colour is that of its mirror reflection in daylight. They and ε are means over polarisations. The film is free-standing and has that mean ε, and the sunlight is AM1.5G. The sphere is far smaller than the wavelength, and a value for a range is a mean over photon energy. The dip is the lowest clear local minimum from 390 to 750 nm, and its place is only rough.", "These are the figures of the magnetic order that is given, and can change much with that order. The plasma energy and colour can be far off if the moments are false.", "The lowest plasmon is taken as the first energy at which ε₁ rises through zero with an ε₂ under 2, or under 5 if that zero is sharp. The strongest peak of energy loss can lie far higher. Over 8 eV ε₁ often grazes zero, so the plasmon can be many eV wide, and another zero could have counted. Its energy hasn't been tested against measurement.", "The remaining notes are on the crystal's structure and ground state.", "r²SCAN puts the magnetic metals Cr, Fe and Co too low in energy beside many of their compounds, so one that has been made can seem unstable, most of all where that element is among its competing phases.", "r²SCAN can give a metal moments that are too large, or that the real one lacks, and can choose the wrong order."], "values": {"unscreened_plasma_energy_of_free_electrons_eV": 4.34, "least_unscreened_plasma_energy_over_polarisations_eV": 3.7, "polarisation_of_plasmon_and_onset": "across c", "lowest_plasmon_eV": 17.8, "interband_onset_eV": null, "reflectance_percent": {"450 nm": 58, "550 nm": 52, "633 nm": 55, "650 nm": 55}, "permittivity_at_633_nm": {"ε1": 4.4, "ε2": 24}, "dip_in_reflectance": {"wavelength_nm": 540, "reflectance_percent": 52}, "interband_ε2": {"0.5 eV": 41, "0.75 eV": 43, "1 eV": 30, "1.25 eV": 30, "1.5 eV": 35, "2 eV": 23, "3 eV": 28, "5 eV": 8.0}, "colour_CIELAB": {"L*": 78, "a*": 4, "b*": -4, "C*": 5}, "sunlight_absorbed_by_an_opaque_piece_percent": 42, "daylight_through_a_10_nm_film_percent": 19, "width_of_hyperbolic_range_eV": 0.0, "absorption_of_a_small_sphere_in_water_um2_per_um3": {"400 to 700 nm": 8.6, "700 to 1350 nm": 4.3}, "mean_interband_ε2_from_800_to_2500_nm": 35}, "structure": {"cell": {"a": 2.847, "c": 6.69}, "sites": [["Ir", "2g", 0, 0, 0.2599], ["Cr", "1c", 0.5, 0.5, 0], ["Al", "1d", 0.5, 0.5, 0.5]], "relaxed_in": "r²SCAN", "starting_structure": "a calculated one from the Alexandria database"}, "ground_state": {"method": "r²SCAN", "program": "dft", "energy_above_hull_meV_per_atom": 18, "magnetic_order": "antiferromagnetic"}, "notes_on_the_results": {"notes": ["The free electrons' plasma energy is 4.34 eV (4.6 across c and 3.7 along c). The plasmon is given for light polarised across c, where the crystal conducts best. That polarisation's ε₁ first rises through zero at 0.87 eV, but with an ε₂ of 27 that is too damped to count as a plasmon. The lowest zero that is sharp, or has little loss, is the plasmon at 17.80 eV.", "Up to 8 eV, the mean ε₂ of the transitions between bands has local peaks of 45 at 0.6 eV and 30 at 2.9 eV. For light polarised across c, the ε₂ of the transitions between bands is already over 1 at 0.3 eV, the lowest energy that is looked at, so no onset is given. A clear window, in which it stays under 1 just above the plasmon, is looked for only where the plasmon lies under 5 eV.", "At 633 nm, by axis, ε is 14 + 19i across c and −14 + 33i along c. Depending on the polarisation, it reflects 48% across c and 70% along c, a contrast of 22 points.", "The absorption of a small sphere of it in water has no strong, clear peak between 0.5 and 5 eV, but rises to 67 μm² per μm³ by 5 eV. The sphere's plasmon needs ε₁ near −3.5 and a small ε₂.", "From 1.60 eV to 2.96 eV, ε₁ is negative for one polarisation and positive for another, and that is the widest of several such stretches. But to count as hyperbolic it has to be larger in size than ε₂ in both, and no such range is 0.05 eV wide. Within that stretch it comes nearest at 2.04 eV, where ε is 13 + 21i across c and −13 + 27i along c."]}, "run_times": {"this_property": ["r²SCAN single point with independent-particle optics (8 atoms, 800 k-points, 400-point k-mesh for the optics, 117 bands, k·p interpolation between the k-points, spin-polarised): 4.1 min on 4 vCPUs (Intel Xeon)."]}}